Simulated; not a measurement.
{"formula": "FeNpO4", "space_group": "P2_1/c", "property": "Mössbauer parameters", "of": {"nucleus": "237Np"}, "method": {"name": "r²SCAN", "program": "dft", "known_error": "In our tests its isomer shifts missed 6 measured ones by 6 mm/s on average, of a range of 92."}, "notes": ["The parameters are for atoms at rest. They are calculated with harder PAW data than usual. Velocities are for the γ ray of 59.54 keV. They are calculated without the U, on the structure and in the magnetic order that r²SCAN+U gave. The coupling is eQVzz, for the ground level's tabulated quadrupole moment Q of +3886 mb (Stone, IAEA, INDC(NDS)-0833, 2021).", "The isomer shift is against NpAl₂, from the density at the nucleus by a straight line that is fitted to the measured shifts of 6 sites. So few sites, of which only one is in a metal, make the known error itself unsure. The one of Np(VI) was missed by 16 mm/s when it was left out of the fit. We haven't compared this nucleus's calculated couplings with measured ones.", "Spin–orbit coupling is left out, which can move the gradients at and beside Np. In our tests it moved some heavy elements' by next to nothing, and Bi's in Bi₂Se₃ by over half.", "The gradients are those of the magnetic state, whose order, uneven filling of the orbitals or slight distortion can give a site a gradient or an asymmetry that the structure's symmetry forbids.", "The remaining notes are on the crystal's structure and ground state.", "The ground state's moments on neptunium are the spins alone, without the orbital moments that spin–orbit coupling brings. The real moments on neptunium, and their order, may be quite different, or they may vanish.", "In our tests on oxides, the gap in r²SCAN with a U missed measured ones by 0.5 eV on average, and was about as often too wide as too narrow.", "With spin–orbit coupling a gap in r²SCAN+U is usually too narrow, so it needn't be nearer the real one than the gap without.", "r²SCAN+U can choose the wrong magnetic order, or give one to a crystal that really has none."], "caution": "Some of these results are doubtful; see the notes after them.", "structure": {"cell": {"a": 5.692, "b": 4.952, "c": 6.073, "beta": 114.78}, "sites": [["Fe", "2a", 0, 0, 0], ["Np", "2d", 0.5, 0, 0.5], ["O", "4e", 0.173, 0.1954, 0.3709], ["O", "4e", 0.3424, 0.703, 0.6582]], "relaxed_in": "r²SCAN+U (U = 2.5 eV on Fe and 1 eV on Np)", "starting_structure": "a calculated one from the Alexandria database"}, "values": {"sites": {"Np": {"isomer_shift_mm_per_s": -55, "quadrupole_coupling_mm_per_s": null}}}, "ground_state": {"method": "r²SCAN+U", "program": "dft", "energy_above_hull_meV_per_atom": 140, "magnetic_order": "antiferromagnetic"}, "notes_on_the_results": {"notes": ["At Np the calculation gives a quadrupole coupling eQVzz of +73.51 mm/s, from Vzz = +37.6 at 15° to its shortest bond (to O) and η = 0.43, with Vzz in 10²¹ V/m².", "No quadrupole coupling is given as a value, since the f shell may be partly filled, and this calculation can't be relied on for which of its orbitals are filled.", "No hyperfine field is given, since at Np it usually comes mostly from the 5f electrons' orbital moment, which needs spin–orbit coupling.", "By the DFT code in r²SCAN the crystal is a metal, with moments of up to 3.53 μB, so these values are of another state than the DFT code's in r²SCAN+U.", "The remaining notes are on the crystal's structure and ground state.", "The electrons with a U may settle in several states, and this is the lowest that a search found in this cell."]}, "run_times": {"this_property": ["r²SCAN single point (12 atoms, 60 k-points, spin-polarised): 1.8 min on 4 vCPUs (Intel Xeon).", "r²SCAN single point (12 atoms, 560 k-points, spin-polarised): 2.0 min on 16 vCPUs (Intel Xeon).", "r²SCAN single point with electric field gradients, 2 runs (12 atoms, spin-polarised, 800 eV cutoff): 5.2 min (560 k-points) and 9.6 min (1,210 k-points) on 16 vCPUs (Intel Xeon).", "Together these used 4.6 vCPU-hours."]}}